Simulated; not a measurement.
{"formula": "CaEu2ReO6", "space_group": "P2_1/c", "property": "Mössbauer parameters", "of": {"nucleus": "151Eu"}, "method": {"name": "r²SCAN", "program": "dft", "known_error": "In our tests its isomer shifts missed 26 measured ones by 1.3 mm/s on average, of a range of 14."}, "notes": ["The parameters are for atoms at rest. Velocities are for the γ ray of 21.54 keV. The coupling is eQVzz, for the ground level's tabulated quadrupole moment Q of +903 mb (Stone, IAEA, INDC(NDS)-0833, 2021).", "The isomer shift is against EuF₃, from the density at the nucleus by a straight line that is fitted to the measured shifts of 26 sites. It spreads the shifts of Eu(II) about half as widely again as they are measured. For Eu(III) it has held only in oxides and a fluoride. Beside Cl and Br, r²SCAN left that ion partly divalent, and its shift 4 mm/s too low. We haven't compared this nucleus's calculated couplings with measured ones.", "Spin–orbit coupling is left out, which can move the gradients at and beside Eu and Re. In our tests it moved some heavy elements' by next to nothing, and Bi's in Bi₂Se₃ by over half.", "The gradients are those of the magnetic state, whose order, uneven filling of the orbitals or slight distortion can give a site a gradient or an asymmetry that the structure's symmetry forbids.", "In a metal, Eu that is really trivalent or of intermediate valence can come out too nearly divalent, with a shift that is several mm/s too low.", "The remaining notes are on the crystal's structure and ground state.", "r²SCAN can make the volume of a compound of divalent Eu 5% too small.", "The magnetic orders were compared without spin–orbit coupling, which is strong on Re, and can change which is lowest.", "r²SCAN can give a metal moments that are too large, or that the real one lacks, and can choose the wrong order."], "caution": "The crystal's structure or ground state is in some doubt; see the notes after the results.", "structure": {"cell": {"a": 5.634, "b": 5.878, "c": 9.83, "beta": 124.56}, "sites": [["Ca", "2a", 0, 0, 0], ["Eu", "4e", 0.2683, 0.0583, 0.7507], ["Re", "2d", 0.5, 0, 0.5], ["O", "4e", 0.1652, 0.0401, 0.2713], ["O", "4e", 0.2736, 0.6822, 0.0528], ["O", "4e", 0.3851, 0.2213, 0.0612]], "relaxed_in": "r²SCAN", "starting_structure": "a calculated one from the Open Quantum Materials Database"}, "values": {"sites": {"Eu": {"isomer_shift_mm_per_s": -7.4, "quadrupole_coupling_mm_per_s": null}}}, "ground_state": {"method": "r²SCAN", "program": "dft", "energy_above_hull_meV_per_atom": 0, "magnetic_order": "ferromagnetic"}, "notes_on_the_results": {"notes": ["At Eu the calculation gives a quadrupole coupling eQVzz of −12.68 mm/s, from Vzz = −10.1 at 66° to its shortest bond (to O) and η = 0.82, with Vzz in 10²¹ V/m².", "No quadrupole coupling is given as a value, since the f shell isn't half full, and this calculation can't be relied on for which of its orbitals are filled.", "No hyperfine field is given, since in our tests at Eu and Gd its contact part was 3 to 8 times the whole measured field.", "The remaining notes are on the crystal's structure and ground state.", "r²SCAN puts europium's filled 4f states too high, which often closes a gap, and then makes its magnetic order unreliable. In that functional the crystal's electrons nearly fill whole bands, so the real one may well be a semiconductor.", "Spin–orbit coupling takes the ground state's density of states at the Fermi level from 0.60 to 0.82 per eV per atom. So large a change may come from a sharp peak, and is then unreliable."]}, "run_times": {"this_property": ["r²SCAN single point with electric field gradients, 2 runs (20 atoms, spin-polarised): 3.5 min (672 k-points) and 3.8 min (350 k-points) on 16 vCPUs."]}}